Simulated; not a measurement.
{"formula": "Pm5Co2O12", "space_group": "C2/m", "property": "band gap", "method": {"name": "HSE06, without phonons or spin–orbit coupling", "program": "our DFT code", "known_error": "In our tests on 44 magnetic insulators of 3d metals, HSE06 missed the measured gap, mostly an edge of absorption, by 0.7 eV on average, and was usually too wide."}, "notes": ["The least direct gap is taken within one spin.", "Real 4f levels can lie within the gap, and absorb light below it.", "HSE06 can hold up moments and open a false gap in a compound that is really a metal, as many with one d electron or a mixed valence are.", "Coordinates of k are in the reciprocal axes of the conventional cell.", "The remaining notes are on the crystal's structure and ground state.", "Pm is calculated as trivalent, with its 4f electrons held in the core, so their moment and levels are left out. Its PAW file is pslibrary's, regenerated with an added f projector that was set by agreement with VASP.", "r²SCAN+U can choose the wrong magnetic order, or give one to a crystal that really has none."], "caution": "The crystal's structure or ground state is in some doubt; see the notes after the results.", "structure": {"cell": {"a": 12.493, "b": 5.835, "c": 7.416, "beta": 107.11}, "sites": [["Pm", "2a", 0, 0, 0], ["Pm", "4i", 0.3068, 0, 0.6627], ["Pm", "4i", 0.3086, 0, 0.1455], ["Co", "4h", 0, 0.2436, 0.5], ["O", "4i", 0.0009, 0, 0.665], ["O", "4i", 0.4995, 0, 0.666], ["O", "8j", 0.1538, 0.2495, 0.0788], ["O", "8j", 0.1539, 0.2555, 0.5751]], "relaxed_in": "r²SCAN+U (U = 2.3 eV on Co)", "starting_structure": "a calculated one from the Alexandria database"}, "values": {"band_gap_eV": 0.58, "gap_type": "indirect", "valence_top_at": "zone-boundary point k = (1, 0, −0.5)", "conduction_bottom_at": "zone-boundary point k = (0.5, 0.5, −0.5)", "least_direct_gap_eV": 0.73, "least_direct_gap_at": "zone-boundary point k = (1, 0, 0)", "sizes_of_the_largest_moments_within_atomic_spheres_μB": {"Co": 1.02, "O": 0.3}}, "ground_state": {"method": "r²SCAN+U", "program": "our DFT code", "energy_above_hull_meV_per_atom": 52, "band_gap_eV": 0.0, "magnetic_order_without_4f_moments": "ferromagnetic", "kind_of_order_is_decided_in_this_method": false}, "notes_on_the_results": {"notes": ["Both edges belong to the minority spin.", "The structure was relaxed as a metal's, since r²SCAN+U leaves it no gap.", "The remaining notes are on the crystal's structure and ground state.", "The magnetic order is undecided, since the lowest states are too close to rank with confidence.", "The crystal comes out as a metal with its U, which suits insulators: a U favours moments, and an order of charges or orbitals that would open a gap can be missed."]}, "run_times": {"this_property": ["Our DFT code, HSE06 single point with band energies, 2 runs (19 atoms, 75 k-points, spin-polarised): 15 min (bands at 5 k-points) and 18 min (bands at 11 k-points) on 16 vCPUs (AMD EPYC).", "Our DFT code, HSE06 single point with band energies (19 atoms, 75 k-points, bands at 11 k-points, spin-polarised): 6.5 min on 32 vCPUs (AMD EPYC).", "Our DFT code, PBEsol+U single point, 6 runs (19 atoms, 15 k-points, spin-polarised): 7 to 15 s each on 4 vCPUs (AMD EPYC), summing to 66 s.", "Our DFT code, PBEsol+U search for the lowest filling of the orbitals (19 atoms, 15 k-points, spin-polarised, light settings): 51 s on 4 vCPUs (AMD EPYC).", "Together these used 12 vCPU-hours."]}}